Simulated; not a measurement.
{"fragment": "CH3", "formula": "CH3", "covered_by": "Si*, 14 in the cell, or 14.4 a nm²", "face": "CsCl-type RuSi(110)", "about": "Part of a network of reactions for the thermal atomic layer deposition of RuSi on itself. The slab was cut from the crystal at rev-vdW-DF2's lattice (a = 2.931 Å), and is 6.3 Å thick, with its lowest 50% of atoms held and Ru and Si outermost. In rev-vdW-DF2 it had the lowest surface energy of 8 endings of 5 low-index faces that aren't polar, each in its smallest cell, at chemical potentials midway between those of the film's equilibria with its two neighbouring solids. In rev-vdW-DF2's tests of this slab with Cl, CO and an adatom, a finer k-mesh than the energies' moved an energy of adsorption by up to 0.03 eV (1.5%), a wider cell (where the site was the same) by 0.02 eV (1.1%), and more held layers by 0.04 eV (2.2%), where the percentages are of those energies' mean size. The film is taken to be this form of the crystal, though it may grow in another, or be amorphous.", "method": "Plane-wave PAW DFT in our DFT code. rev-vdW-DF2 made the structures and vibrations, from starts that learned potentials proposed, and r²SCAN+rVV10, optB88-vdW and RPBE are single points on those structures. optB88-vdW is close kin to rev-vdW-DF2, so their agreement shows little. RPBE has no dispersion, so it binds large fragments too weakly, to the slab and to each other. A star marks what is adsorbed. Energies are electronic, with no zero-point energy unless they say so. PET-MAD ran with D3 dispersion. The slab is Ru32Si32, with its lowest 32 atoms held, in a cell of 0.97 nm² by 25 Å, with a dipole correction. Its k-mesh is 2×2 shifted for structures and 3×3 for energies, which are extrapolated from a Gaussian smearing of 0.2 eV. Each energy had a search for lower electronic states. rev-vdW-DF2's also tested for a magnet, and the other methods have spin only where it found one. In a bond or a structure the slab's atoms are marked (s) and the layer's (l), and z is from the slab's highest atom under the layer alone. Atoms count as bonded within 1.22 times the sum of their covalent radii plus 0.1 Å, and hollows of different stacking aren't told apart. Wavenumbers are with the slab held still, so by the reduced mass the stretch of a bond to one of its atoms is too low, by up to about half where that atom is much the lighter. The layer is held still too, so the stretch of a heavy atom's bond to one of its light atoms can be several times too low. The layer serves as the surface. Its atoms stay near their places in the lowest arrangement found in which all touch the slab, and none of the slab's moves by over about 1.8 Å. Each energy is taken against that layer alone. Whatever the equation names is added to the whole layer. Whether such a layer would form, or last at a process's temperature, isn't tested here.", "the_layer_alone_in_rev-vdW-DF2": {"copies_by_their_bonds": {"Si to 1 Ru and 1 Si": 10, "Si to 2 Ru and 1 Si": 4}, "contacts_of_bonding_length_between_copies": {"Si–Si": 22}}, "known_errors": ["Against 9 binding energies of H, O and small molecules on Ru, Rh and Ir, derived from measurements, the mean absolute error was 0.33 eV (29% of the mean size) in rev-vdW-DF2, 0.49 (43%) in r²SCAN+rVV10, 0.33 (29%) in optB88-vdW and 0.29 (25%) in RPBE. In rev-vdW-DF2, all of them were too strong. RPBE's error is mostly that of NH₃ and two alkanes, which it binds too weakly or not at all. In rev-vdW-DF2, 7 differences between them of over 0.2 eV (0.61 on average) were 25% off, and 100% had the right sign. So rev-vdW-DF2 missed our pass mark (0.2 eV and 25%, with differences under 50% off and 85% right in sign). Trends between faces are barely tested. No measured case had a halogen, a precursor or a large ligand, or was on Mo or a compound.", "That check is of clean faces. Among spectators only two values were checked, water's binding among O on Ru and CO's barrier to burning among O on Rh (with 0.44 of a layer, against the measured 0.5), and the mean absolute error was 0.18 eV (20% of the mean size) in rev-vdW-DF2, 0.33 (37%) in r²SCAN+rVV10, 0.18 (21%) in optB88-vdW and 0.27 (30%) in RPBE. These are too few for a pass.", "A lower arrangement may exist. A fragment that is no step's reactant has seldom had such a start.", "Of 161 random states and tops on covered faces, a search twice as long from another seed found one lower by over 0.1 eV for 29 (18%), by 1.12 eV at most, and only a higher one for 25. It found one for 1 of the 2 that had none.", "In 14 random cases with no spin in the narrower cells, VASP's r²SCAN+rVV10 gave the saddles' heights over their two ends within 0.008 eV of this program's on average (1.0% of their mean size), and 0.04 eV at worst."], "search": "The learned potential PET-MAD relaxed 32 starts, and then 16 changes to the lowest. Another learned potential relaxed the lowest again, with more starts. DFT relaxed 5 of the proposed structures.", "reaction": "CH3(g) → CH3*", "its_energy_eV": {"covered": {"rev-vdW-DF2": -2.53, "r²SCAN+rVV10": -2.38, "optB88-vdW": -2.56, "RPBE": -2.2, "range": "0.36 eV, 15% of their mean size (0.18 eV without RPBE)", "signs": "agree"}, "clean": {"rev-vdW-DF2": -1.84, "r²SCAN+rVV10": -1.68, "optB88-vdW": -1.8, "RPBE": -1.34}}, "rise_from_the_clean_face_eV": {"rev-vdW-DF2": -0.69, "r²SCAN+rVV10": -0.7, "optB88-vdW": -0.77, "RPBE": -0.86, "range": "0.17 eV, 23% of their mean size (0.08 eV without RPBE)", "signs": "agree"}, "in_rev-vdW-DF2": {"bonded": "C to 1 Si", "bonded_on_the_clean_face": "C to 1 Ru", "bonds_to_the_slab_Å": {"C1–Si(l)": [1.9]}, "own_bonds_Å": {"C1–H2": 1.1, "C1–H3": 1.1, "C1–H4": 1.1}, "bader_charge_e": -0.64, "bader_charges_e": {"C1": -0.7, "H2": 0.02, "H3": 0.02, "H4": 0.02}, "work_function_eV": {"the_layer_alone": 4.31, "with_it": 4.18}, "structure_Å": "C1 0.00 0.00 4.94; H2 -1.04 0.11 5.30; H3 0.46 -0.87 5.44; H4 0.56 0.90 5.24; Si(l) 0.05 -0.23 3.06"}, "notes_on_the_results": {"doubts": ["CH3* moves an atom of the slab or the layer by 0.96 Å, so it doesn't simply lie on the face as that was cut."]}, "run_times": ["a search for a fragment's layers with the learned potential PET-MAD (84 atoms): 1,604 s on 16 vCPUs (AMD EPYC).", "anneals by molecular dynamics, and relaxations with a learned potential, and not DFT (78 atoms): 102 s on one shared H100.", "relaxations with a learned potential, and not DFT, 2 runs (78 to 82 atoms): 2 to 14 s each on one shared H100.", "rev-vdW-DF2 relaxation of a slab in our DFT code, 10 runs (78 to 82 atoms): 53 to 125 s each on 16 vCPUs (AMD EPYC, Intel Xeon).", "rev-vdW-DF2 single point on a slab in our DFT code, with a search for lower electronic states, 4 runs (78 to 82 atoms): 32 to 372 s each on 16 vCPUs (AMD EPYC, Intel Xeon).", "a search for a fragment's poses with the learned potential PET-MAD (82 atoms): 176 s on 16 vCPUs (Intel Xeon).", "r²SCAN+rVV10 single point on a slab in our DFT code, with a search for lower electronic states, 2 runs (78 to 82 atoms): 114 to 146 s each on 16 vCPUs (AMD EPYC, Intel Xeon).", "optB88-vdW single point on a slab in our DFT code, with a search for lower electronic states, 2 runs (78 to 82 atoms): 37 to 63 s each on 16 vCPUs (AMD EPYC, Intel Xeon).", "RPBE single point on a slab in our DFT code, with a search for lower electronic states, 2 runs (78 to 82 atoms): 26 to 96 s each on 16 vCPUs (AMD EPYC, Intel Xeon).", "rev-vdW-DF2 force constants of an adsorbate by finite differences in our DFT code (82 atoms): 270 s on 16 vCPUs (AMD EPYC)."]}